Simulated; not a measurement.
{"formula": "NpTe2Br2", "space_group": "C2/m", "property": "orbital make-up of the electronic states", "method": {"name": "r²SCAN+rVV10, with Löwdin's projections of the states", "program": "our DFT code", "known_error": "In our tests on 61 crystals, our DFT code and VASP agreed within 0.05 eV on a centre and 1 point on a share nine times in ten, but another choice of orbitals often changes a share by 10 to 60% of itself, and typically moves a centre by 0.1 eV, or by 0.3 for an early metal's d and 0.7 for a metal's p."}, "notes": ["Our DFT code projects the states on free atoms' orbitals, made orthogonal by Löwdin's method, and our own script averages over energy, so counts and shares are approximate.", "A shell's centre is the mean energy of the middle 80% of its filled states, over all its element's atoms, and its marks are the means around their 10% and 90% points. Its count includes its share of the bonds, so a formally empty shell has one too.", "Energies are from the valence-band top, and states are counted down to −12 eV, or −17 for Np 6d, Te 5s, Te 5p and Br 4p. A shell may have gaps between its marks, so its centre is a mean and needn't be a level. Weight in a distant band can pull a mark far out, and the centre too.", "In reality the 5f states of Np are much changed by spin–orbit coupling and by correlation, which are left out, so their figures are only a rough guide.", "The shares of the highest filled and the lowest empty state are means over any states that are degenerate with them. Those within 0.3 eV can differ, since a flatter band nearby can outweigh that state.", "The rest of the states lies in shells that aren't named, such as most elements' outer s, or in no orbital, as between the atoms. Most metals' empty p shells aren't projected on, so their neighbours' counts and shares take in part of that weight.", "The d shell of Np is wide enough to take in part of the neighbours' states, so its weight in the filled states can be too high.", "These states are calculated without spin–orbit coupling, which would split Br 4p and Te 5p.", "The remaining notes are on the crystal's structure and ground state.", "A partly filled 5f shell has several states in r²SCAN, and a calculation can end in one that is up to 0.1 eV per atom above the lowest, with another gap and another ranking of the magnetic orders.", "The ground state's moments on neptunium are the spins alone, without the orbital moments that spin–orbit coupling brings. The real moments on neptunium, and their order, may be quite different, or they may vanish.", "r²SCAN puts the filled 5f levels of neptunium too high and the empty ones too low, so the real gap may be much wider than r²SCAN's, as it was by 1.5 to 2 eV in our tests of three dioxides.", "r²SCAN+rVV10 can choose the wrong magnetic order, or give one to a crystal that really has none."], "caution": "The crystal's structure or ground state is in some doubt; see the notes after the results.", "values": {"filled_shells": {"Np 6d": {"electrons_per_atom": 2.1, "centre_eV": null, "lower_mark_eV": null, "upper_mark_eV": -0.9}, "Np 5f": {"electrons_per_atom": 4.1, "centre_eV": -0.7, "lower_mark_eV": -2.0, "upper_mark_eV": -0.3}, "Te 5s": {"electrons_per_atom": 1.8, "centre_eV": -10.73, "lower_mark_eV": -12.3, "upper_mark_eV": -7.2}, "Te 5p": {"electrons_per_atom": 4.1, "centre_eV": -2.28, "lower_mark_eV": -4.8, "upper_mark_eV": -0.6}, "Br 4p": {"electrons_per_atom": 5.3, "centre_eV": -2.95, "lower_mark_eV": -4.1, "upper_mark_eV": -1.8}}, "shares_within_0.3_eV_of_the_valence_band_top_percent": {"Np 5f": 52, "Te 5p": 35, "Br 4p": 6, "Np 6d": 6, "the rest": 1}, "shares_within_0.3_eV_of_the_conduction_band_bottom_percent": {"Te 5p": 47, "Np 5f": 40, "Np 6d": 6, "Br 4p": 5, "the rest": 1}, "shares_of_the_highest_filled_state_percent": {"Np 5f": 44, "Te 5p": 42, "Np 6d": 7, "Br 4p": 6}, "shares_of_the_lowest_empty_state_percent": {"Np 5f": 48, "Te 5p": 40, "Np 6d": 6, "Br 4p": 5, "the rest": 1}}, "structure": {"cell": {"a": 7.204, "b": 14.483, "c": 7.317, "beta": 114.9}, "sites": [["Np", "4g", 0, 0.1555, 0], ["Te", "4i", 0.1326, 0, 0.348], ["Te", "4i", 0.3532, 0, 0.1304], ["Br", "8j", 0.2147, 0.2115, 0.7496]], "relaxed_in": "r²SCAN+rVV10", "starting_structure": "a calculated one from the Alexandria database"}, "ground_state": {"method": "r²SCAN+rVV10", "program": "our DFT code", "energy_above_hull_meV_per_atom": 113, "magnetic_order": "antiferromagnetic"}, "notes_on_the_results": {"notes": ["Part of Np 6d lies far down, among the s bands, which pull its lower mark down to −13.2 eV, and can pull its centre too, which comes out at −4.04 eV, so neither is given as a value.", "The remaining notes are on the crystal's structure and ground state.", "A distortion to a lower symmetry strains the crystal by up to 0.3% and shifts atoms by up to 0.05 Å, which is averaged out in the structure that is given."]}, "run_times": {"this_property": ["Our DFT code, r²SCAN+rVV10 single point with density of states (20 atoms, 48 k-points, 320-point k-mesh for the density of states, spin-polarised): 29 min on 16 vCPUs (Intel Xeon)."]}}